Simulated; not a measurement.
{"material": "amorphous SiO₂/largely crystalline HfO₂ with an oxide layer of 75% Te and 25% Sr", "family": "dipole layers between amorphous silica and largely crystalline hafnia", "design": {"dopant": "Sr", "codopant": "Te", "share": 75}, "added_cations_1e14_per_cm2": {"Sr": 1.81, "Te": 5.44}, "method": "Learned potentials made this structure. NEP89 quenched the two films, and PET-MAD relaxed them, and then, with every mass set to 25 u, melted the middle of the stack at 5000 K, held it at 3200 K for 4.5 ps, cooled it to 1400 K in 9 ps and then to 100 K, and relaxed it. r²SCAN at 500 eV (PAW, Γ point, dipole correction) then relaxed it for up to 12 steps, towards 0.12 eV/Å. Atoms tagged 0 stayed where the potentials put them, and those tagged 2 moved as one body. The undoped stacks' and crystalline oxides' values were calculated beforehand in the DFT code, with the same PAW files. A threshold shift is the vacuum step of a blank, which is the same stack with a layer of HfO₂, less this stack's.", "check_against_measurements": "This method missed its check: for six elements, differences between mean shifts were 0.32 V off, where 0.25 was allowed and predicting no change gives 0.44. That supports a large change's direction, and not its size. The other quantities are unchecked. Measured with Sr alone, in other stacks: the most negative of five caps of unknown dose (Kirsch et al., Applied Physics Letters, 2008), whose shifts were 0.25 to 0.6 V in size (Sivasubramani et al., VLSI Symposium 2007). No measured shift was compared for Te.", "limits": "There is no silicon channel, gate metal or fixed charge, and the layer was put at the interface by hand. The potentials have no explicit long-range electrostatics. PET-MAD's energies favour large dipoles more than r²SCAN's do, so it probably exaggerates differences between layers. The slab's free faces can set its gap. The melt's height is fixed by an assumed volume for each oxide, which the added thickness mostly repeats.", "note": "This is one small glass. Its step scatters from glass to glass by 0.6 to 1.2 V, depending on the layer, so only the mean of many is a prediction. A state's shares are as the DFT code divides it among the atoms, and another division would give other shares.", "zero_of_the_shifts": "The blank only adds HfO₂ to HfO₂, which should shift nothing, yet its vacuum step lies 0.26 ± 0.05 V from that of the stack with no layer, for an unknown cause. So the zero of these shifts is unsure by about that much, and those from the blank were mostly more negative than the measured ones.", "threshold_shift_of_all_cells_V": {"mean": -0.873, "standard_error": 0.079, "cells": 127, "mean_from_the_stack_with_no_layer": -0.61}, "r2SCAN": {"vacuum_step_hafnia_less_silica_eV": 2.194, "slab_gap_eV": 1.889, "highest_filled_state_shares": {"O": 0.95, "Si": 0.0, "Hf": 0.04, "Te": 0.0, "Sr": 0.0}, "lowest_empty_state_shares": {"O": 0.66, "Si": 0.33, "Hf": 0.0, "Te": 0.0, "Sr": 0.0}, "threshold_shift_V": -3.576, "largest_force_left_eV_per_angstrom": 0.489, "dopants": {"Sr": {"effective_coordination_number": 6.2, "oxygen_bond_angstrom": 2.566, "share_of_its_oxygens_on_Si": 0.08, "share_of_its_oxygens_on_Hf": 0.69}, "Te": {"effective_coordination_number": 3.12, "oxygen_bond_angstrom": 1.908, "share_of_its_oxygens_on_Si": 0.12, "share_of_its_oxygens_on_Hf": 0.44}}, "Si_O_Si_bridges": 46, "oxygens_on_one_Si": 3, "O_O_bonds": 0}, "structure_from_the_learned_potentials": {"cell_angstrom": [10.5, 10.5, 30.0], "elements": "O O O O O O O O Si O Si O O O Si O Si O O Si O Si O O Si Si Si O O O Si O O O Si O Si O O O Si O O O O O O O O Si Si Si Si O Si O O O O Si O O Si O Si O Si O O O Si Si Hf O O Hf Hf O O O O Hf O O O O O Hf O Hf O O O O Hf O O Hf O Hf O Hf O O O O O O Hf O O O O Hf Hf Hf O Hf O O Hf O O O Hf O Hf O O O Hf Hf O O Hf O Hf O O O Hf O Hf O O Te Te O O O O Te O O O O Sr O Te O Te O Te Sr O O", "tags": "0010101011011011001010000001111001010101011010001010001011110011101010112121222212122121111211212112121222112222121121221121221221221121111212111111111111111111111111", "positions_angstrom": [[5.346, 7.885, 5.622], [6.791, 5.822, 6.023], [5.926, 0.158, 10.376], [0.037, 2.566, 6.838], [6.04, 6.291, 14.098], [3.437, 4.273, 8.257], [8.442, 5.873, 12.98], [1.665, 0.792, 5.87], [3.49, 8.955, 11.253], [7.086, 2.384, 10.356], [1.586, 2.216, 6.632], [8.13, 5.372, 10.487], [0.343, 9.558, 10.5], [2.336, 8.826, 7.369], [7.348, 0.938, 9.62], [1.926, 3.411, 10.264], [7.77, 0.373, 6.471], [4.191, 5.452, 5.999], [6.583, 4.112, 12.453], [1.474, 7.513, 7.845], [9.671, 5.872, 19.014], [8.383, 5.905, 6.292], [7.542, 0.557, 8.067], [5.347, 9.317, 7.819], [9.937, 8.491, 6.082], [5.214, 8.133, 8.933], [2.143, 9.734, 6.008], [10.296, 4.327, 11.842], [4.885, 8.826, 12.107], [3.875, 8.352, 9.799], [9.985, 0.339, 11.029], [5.153, 6.782, 8.018], [8.458, 3.424, 8.158], [1.684, 5.84, 19.019], [2.932, 2.97, 9.072], [3.348, 0.096, 11.134], [5.375, 6.476, 6.421], [7.358, 9.522, 12.454], [8.534, 5.994, 7.918], [2.144, 8.247, 11.767], [9.028, 3.075, 6.66], [0.736, 7.682, 17.175], [10.164, 4.412, 9.382], [8.937, 9.77, 6.172], [10.201, 7.019, 11.386], [9.098, 7.178, 5.546], [3.725, 9.862, 5.567], [1.899, 6.135, 7.065], [8.542, 0.145, 10.299], [8.52, 4.809, 9.028], [6.281, 9.18, 11.347], [2.922, 4.879, 6.826], [5.168, 9.394, 6.19], [10.449, 7.977, 7.537], [8.248, 0.198, 13.321], [0.84, 8.941, 5.303], [6.447, 8.195, 10.058], [10.446, 1.862, 10.657], [7.64, 1.657, 12.836], [0.316, 3.47, 10.526], [6.382, 10.398, 5.757], [2.355, 1.893, 8.019], [0.835, 8.017, 10.774], [4.218, 2.187, 9.7], [6.654, 2.583, 11.99], [8.192, 1.866, 5.963], [4.534, 1.147, 10.858], [2.261, 3.598, 6.035], [1.444, 7.317, 9.449], [8.988, 4.465, 5.808], [9.319, 5.653, 11.651], [7.114, 5.154, 13.636], [3.937, 2.317, 24.271], [9.339, 7.554, 20.844], [2.648, 4.07, 24.641], [5.549, 7.574, 19.28], [1.271, 4.069, 23.172], [0.149, 9.319, 22.875], [7.929, 5.812, 22.681], [7.923, 9.314, 22.68], [1.512, 2.281, 19.115], [3.934, 9.317, 24.272], [5.501, 7.336, 17.002], [5.402, 5.818, 22.874], [5.088, 7.567, 24.692], [0.175, 0.54, 17.198], [2.675, 9.317, 22.689], [5.589, 4.096, 19.369], [1.505, 4.091, 20.971], [0.238, 4.034, 19.15], [1.107, 6.08, 15.002], [7.893, 7.566, 24.633], [6.78, 0.484, 21.019], [6.799, 4.114, 21.035], [1.27, 7.57, 23.173], [9.312, 4.029, 20.697], [2.642, 0.567, 24.643], [2.989, 9.32, 20.545], [1.555, 7.549, 21.013], [3.939, 5.817, 24.269], [9.325, 0.531, 20.874], [6.522, 4.069, 23.166], [5.146, 1.924, 12.117], [10.334, 7.57, 24.696], [5.09, 4.068, 24.694], [2.645, 7.57, 24.645], [6.887, 9.321, 19.012], [4.089, 7.552, 20.769], [9.182, 9.317, 24.264], [2.679, 5.821, 22.688], [0.152, 2.319, 22.875], [5.398, 9.319, 22.876], [8.838, 6.596, 15.873], [9.184, 2.318, 24.265], [5.62, 0.436, 19.284], [0.295, 0.517, 19.393], [5.085, 0.568, 24.696], [2.839, 2.335, 20.556], [7.892, 0.57, 24.629], [10.332, 0.568, 24.693], [0.31, 7.589, 19.324], [5.739, 3.947, 17.192], [7.895, 4.07, 24.642], [6.783, 7.544, 20.955], [6.515, 0.569, 23.164], [7.926, 2.326, 22.681], [8.224, 9.283, 20.565], [0.154, 5.82, 22.88], [10.336, 4.067, 24.695], [4.066, 3.989, 20.725], [1.269, 0.569, 23.171], [9.184, 5.816, 24.267], [9.738, 0.148, 12.61], [6.748, 2.274, 19.195], [6.518, 7.569, 23.163], [4.393, 9.256, 18.987], [2.943, 5.805, 20.561], [5.782, 0.888, 17.153], [1.563, 0.571, 21.064], [2.677, 2.315, 22.689], [8.272, 5.807, 20.548], [5.399, 2.319, 22.876], [8.212, 2.283, 20.582], [9.54, 2.166, 18.999], [7.467, 4.208, 14.893], [5.577, 7.942, 15.217], [7.402, 5.096, 16.726], [9.61, 9.296, 19.044], [2.913, 4.099, 15.535], [8.556, 3.834, 17.332], [1.214, 1.826, 14.95], [4.503, 2.244, 16.737], [3.776, 7.86, 14.976], [3.043, 0.78, 16.937], [4.378, 5.818, 18.991], [4.203, 2.498, 18.627], [8.299, 1.445, 16.882], [6.909, 5.761, 19.002], [1.078, 3.934, 15.288], [0.726, 4.051, 17.109], [1.521, 0.265, 15.953], [1.627, 9.341, 19.123], [10.424, 7.479, 15.501], [2.992, 6.231, 16.876], [8.251, 0.011, 14.858], [4.069, 0.67, 20.601]]}, "structure_after_r2SCAN": {"cell_angstrom": [10.5, 10.5, 30.0], "elements": "O O O O O O O O Si O Si O O O Si O Si O O Si O Si O O Si Si Si O O O Si O O O Si O Si O O O Si O O O O O O O O Si Si Si Si O Si O O O O Si O O Si O Si O Si O O O Si Si Hf O O Hf Hf O O O O Hf O O O O O Hf O Hf O O O O Hf O O Hf O Hf O Hf O O O O O O Hf O O O O Hf Hf Hf O Hf O O Hf O O O Hf O Hf O O O Hf Hf O O Hf O Hf O O O Hf O Hf O O Te Te O O O O Te O O O O Sr O Te O Te O Te Sr O O", "tags": "0010101011011011001010000001111001010101011010001010001011110011101010112121222212122121111211212112121222112222121121221121221221221121111212111111111111111111111111", "positions_angstrom": [[5.346, 7.885, 5.622], [6.791, 5.822, 6.023], [5.95, 0.113, 10.369], [0.037, 2.566, 6.838], [6.313, 5.818, 14.375], [3.437, 4.273, 8.257], [8.565, 5.777, 13.041], [1.665, 0.792, 5.87], [3.503, 8.948, 11.243], [7.143, 2.318, 10.356], [1.586, 2.216, 6.632], [8.165, 5.379, 10.484], [0.406, 9.528, 10.433], [2.336, 8.826, 7.369], [7.38, 0.878, 9.639], [1.925, 3.403, 10.246], [7.77, 0.373, 6.471], [4.191, 5.452, 5.999], [6.776, 3.981, 12.449], [1.474, 7.513, 7.845], [10.555, 4.302, 19.124], [8.383, 5.905, 6.292], [7.542, 0.557, 8.067], [5.347, 9.317, 7.819], [9.937, 8.491, 6.082], [5.214, 8.133, 8.933], [2.143, 9.734, 6.008], [10.314, 4.281, 11.799], [4.895, 8.788, 12.087], [3.869, 8.351, 9.774], [10.025, 0.294, 10.986], [5.153, 6.782, 8.018], [8.458, 3.424, 8.158], [2.583, 4.334, 19.2], [2.932, 2.97, 9.072], [3.371, 0.081, 11.101], [5.375, 6.476, 6.421], [7.462, 9.344, 12.353], [8.534, 5.994, 7.918], [2.17, 8.219, 11.757], [9.028, 3.075, 6.66], [1.567, 6.029, 17.311], [10.174, 4.39, 9.34], [8.937, 9.77, 6.172], [10.233, 6.986, 11.368], [9.098, 7.178, 5.546], [3.725, 9.862, 5.567], [1.899, 6.135, 7.065], [8.598, 0.065, 10.232], [8.52, 4.809, 9.028], [6.298, 9.104, 11.338], [2.922, 4.879, 6.826], [5.168, 9.394, 6.19], [10.449, 7.977, 7.537], [8.319, 0.003, 13.285], [0.84, 8.941, 5.303], [6.449, 8.153, 10.018], [10.453, 1.827, 10.588], [7.633, 1.415, 12.787], [0.314, 3.439, 10.496], [6.382, 10.398, 5.757], [2.355, 1.893, 8.019], [0.86, 7.991, 10.772], [4.218, 2.172, 9.683], [6.723, 2.457, 12.014], [8.192, 1.866, 5.963], [4.558, 1.134, 10.847], [2.261, 3.598, 6.035], [1.459, 7.286, 9.434], [8.988, 4.465, 5.808], [9.36, 5.618, 11.668], [7.401, 4.828, 13.738], [4.885, 0.788, 24.401], [10.269, 6.029, 20.957], [3.596, 2.542, 24.771], [6.45, 6.049, 19.454], [2.219, 2.54, 23.301], [1.097, 7.791, 23.004], [8.877, 4.284, 22.81], [8.871, 7.786, 22.81], [2.43, 0.758, 19.267], [4.882, 7.788, 24.402], [6.253, 5.923, 17.213], [6.35, 4.29, 23.003], [6.036, 6.039, 24.822], [1.04, -0.893, 17.28], [3.623, 7.789, 22.818], [6.522, 2.6, 19.463], [2.468, 2.573, 21.111], [1.215, 2.54, 19.37], [1.358, 4.53, 14.999], [8.841, 6.037, 24.762], [7.723, -1.024, 21.141], [7.74, 2.564, 21.133], [2.218, 6.042, 23.303], [10.275, 2.526, 20.892], [3.59, -0.961, 24.772], [3.87, 7.806, 20.667], [2.489, 6.055, 21.131], [4.887, 4.288, 24.399], [10.254, -0.944, 20.929], [7.47, 2.54, 23.296], [5.174, 1.903, 12.091], [11.282, 6.041, 24.826], [6.038, 2.539, 24.823], [3.593, 6.042, 24.774], [7.789, 7.794, 19.146], [5.012, 6.026, 20.912], [10.13, 7.788, 24.394], [3.627, 4.292, 22.817], [1.1, 0.791, 23.005], [6.346, 7.791, 23.006], [9.398, 5.632, 16.14], [10.132, 0.79, 24.394], [6.549, -1.1, 19.45], [1.204, -0.98, 19.477], [6.033, -0.96, 24.825], [3.776, 0.814, 20.706], [8.84, -0.958, 24.759], [11.28, -0.96, 24.823], [1.205, 6.066, 19.463], [6.756, 2.381, 17.24], [8.843, 2.542, 24.772], [7.726, 6.036, 21.096], [7.463, -0.959, 23.293], [8.874, 0.798, 22.81], [9.149, 7.77, 20.686], [1.102, 4.292, 23.01], [11.284, 2.538, 24.825], [5.023, 2.464, 20.847], [2.217, -0.96, 23.301], [10.132, 4.288, 24.396], [9.802, 0.069, 12.553], [7.682, 0.753, 19.275], [7.466, 6.04, 23.293], [5.296, 7.75, 19.143], [3.889, 4.282, 20.71], [6.599, -0.654, 17.293], [2.489, -0.972, 21.166], [3.625, 0.787, 22.819], [9.187, 4.285, 20.683], [6.347, 0.791, 23.005], [9.138, 0.801, 20.709], [10.428, 0.794, 19.069], [7.917, 3.673, 14.707], [5.994, 7.128, 15.827], [8.224, 3.788, 16.686], [10.516, 7.776, 19.155], [3.57, 2.876, 15.321], [9.536, 2.516, 16.61], [2.255, 0.351, 15.047], [5.372, 0.713, 16.876], [4.192, 6.868, 15.705], [3.937, -0.733, 17.07], [5.269, 4.285, 19.094], [5.086, 1.06, 18.717], [9.089, 0.186, 17.061], [7.796, 4.257, 19.165], [1.783, 2.462, 15.437], [1.803, 2.591, 17.292], [2.41, -1.205, 16.065], [2.52, 7.83, 19.213], [11.134, 6.111, 15.706], [3.761, 4.664, 17.055], [8.311, -0.33, 14.787], [5.001, -0.827, 20.722]]}, "run_times": ["melt and quench of 2 cells with the learned potential PET-MAD, 64 runs (166 atoms): 2,461 to 4,590 s each on 4 vCPUs (AMD EPYC, Intel Xeon).", "r²SCAN relaxation, 128 runs (166 atoms): 135 to 1,340 s each on 16 vCPUs (AMD EPYC, Intel Xeon).", "HSE06 single point, 3 runs (166 atoms): 553 to 999 s each on 16 vCPUs (AMD EPYC, Intel Xeon)."]}